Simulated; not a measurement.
{"formula": "Y2CrS4", "space_group": "Pca2_1", "property": "Bader charges", "method": {"name": "r²SCAN, with Bader's analysis of the density", "program": "our DFT code", "known_error": "In our tests on over 100 crystals, our DFT code's and VASP's mean charges of an element differed by 0.01 e in the median, and by about 0.3 e at most, in perchlorates, where our DFT code's match a calculation with all the electrons."}, "notes": ["Sites are numbered by element in the order of the structure's list, and are given only where an element's atoms differ by 0.05 e or more.", "A Bader charge is not an oxidation state: in a salt it's usually smaller, and in an alloy it also counts how the atoms share the space.", "Our own script averages the atoms' charges, and gives any maximum of the density on a bond between two like atoms of a non-metal or metalloid to those atoms.", "The remaining notes are on the crystal's structure and ground state.", "r²SCAN can choose the wrong magnetic order, or give one to a crystal that really has none.", "r²SCAN puts the magnetic metals Cr, Fe and Co too low in energy beside many of their compounds, so this crystal's energy above the hull may be too high."], "caution": "The crystal's structure or ground state is in some doubt; see the notes after the results.", "structure": {"cell": {"a": 12.625, "b": 7.542, "c": 12.552}, "sites": [["Y", "4a", 0.1083, 0.112, 0], ["Y", "4a", 0.1277, 0.6136, 0.3606], ["Y", "4a", 0.1359, 0.3628, 0.6917], ["Y", "4a", 0.135, 0.863, 0.6953], ["Cr", "4a", 0.1113, 0.6124, 0.9922], ["Cr", "4a", 0.127, 0.1148, 0.3643], ["S", "4a", 0.0083, 0.1145, 0.8078], ["S", "4a", 0.0265, 0.6129, 0.5548], ["S", "4a", 0.0288, 0.6155, 0.8173], ["S", "4a", 0.0524, 0.1149, 0.5466], ["S", "4a", 0.2086, 0.1115, 0.189], ["S", "4a", 0.2108, 0.6137, 0.1623], ["S", "4a", 0.2251, 0.8505, 0.9157], ["S", "4a", 0.2408, 0.3476, 0.9084]], "relaxed_in": "r²SCAN", "starting_structure": "a calculated one from the Materials Project"}, "values": {"mean_charges_e": {"Y": 2.04, "Cr": 1.22, "S": -1.32}, "charges_of_unlike_sites_e": {"S1": -1.36, "S2": -1.36, "S3": -1.3, "S4": -1.32, "S5": -1.3, "S6": -1.32, "S7": -1.31, "S8": -1.32}, "mean_basin_volumes_Å3": {"Y": 14.4, "Cr": 12.1, "S": 27.1}}, "ground_state": {"method": "r²SCAN", "program": "our DFT code", "energy_above_hull_meV_per_atom": 28, "magnetic_order": "antiferromagnetic"}, "notes_on_the_results": {"notes": ["The remaining notes are on the crystal's structure and ground state.", "Without a U, the gap in r²SCAN of a compound with moments on an open d shell can be several times too narrow."]}, "run_times": {"this_property": ["Our DFT code, r²SCAN single point with Bader charges (56 atoms, 45 k-points, spin-polarised): 8.7 min on 16 vCPUs (Intel Xeon)."]}}